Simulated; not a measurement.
{"formula": "BaTa2O6", "space_group": "P-31m", "property": "Seebeck coefficient against doping and temperature", "of": {"carriers": "electrons"}, "method": {"name": "Boltzmann equation at a constant relaxation time, on r²SCAN's bands with spin–orbit coupling", "program": "The DFT code and BoltzTraP2 26.3.1", "known_error": "In our only tests with gaps over 1 eV in r²SCAN, on three oxides and TiCoSb, whose gaps reach 2.2 eV, it fell short of all 14 measured coefficients, typically by a third."}, "notes": ["BoltzTraP2 interpolated the bands from 58 k-points that symmetry leaves distinct, and misses further points near the edges by about 3 meV.", "Each mass is that of one parabolic band with as many electrons and the same conductivity or Seebeck coefficient.", "The values without an axis are for grains of all orientations side by side.", "While one sign of carrier conducts, the coefficient depends on how the relaxation time changes with energy, and not on its length. The second set of values has scattering in proportion to the density of states, which in doped crystals missed measurements by more, nearly always falling short, and sometimes had the wrong sign.", "Doping only moves the Fermi level in the static crystal's bands, which is crude at 10²¹ per cm³. Phonon drag and polarons are left out, and whether the crystal can be so doped or so heated isn't calculated.", "The remaining notes are on the crystal's structure and ground state.", "In a wide-gap oxide of Ti, V, Nb, Ta, Mo or W, the gap in r²SCAN is typically 0 to 15% below the measured edge of absorption, by our tests."], "caution": "Some of these results are doubtful; see the notes after them.", "values": {"net_doping_per_cm3": [1e+18, 1e+19, 1e+20, 1e+21], "seebeck_coefficient_microvolt_per_K": {"300 K": [-832, -634, -436, -238], "600 K": [-883, -684, -486, -287], "900 K": [-909, -711, -512, -314]}, "seebeck_coefficient_with_scattering_by_density_of_states_microvolt_per_K": {"300 K": [-795, -596, -400, -214], "600 K": [-869, -671, -472, -275], "900 K": [-921, -723, -525, -328]}, "seebeck_coefficient_by_axis_microvolt_per_K": {"a": {"300 K": [-832, -634, -436, -237], "600 K": [-883, -685, -486, -287], "900 K": [-911, -713, -514, -316]}, "c": {"300 K": [-830, -632, -434, -240], "600 K": [-882, -684, -485, -286], "900 K": [-898, -700, -501, -301]}}, "conductivity_over_relaxation_time_1e18_per_ohm_m_s": {"300 K": [0.0035, 0.035, 0.35, 3.4], "600 K": [0.0027, 0.027, 0.27, 2.6], "900 K": [0.0022, 0.022, 0.22, 2.1]}, "conductivity_over_relaxation_time_by_axis_1e18_per_ohm_m_s": {"a": {"300 K": [0.0045, 0.045, 0.45, 4.4], "600 K": [0.0034, 0.034, 0.34, 3.3], "900 K": [0.0028, 0.028, 0.28, 2.7]}, "c": {"300 K": [0.0015, 0.015, 0.15, 1.4], "600 K": [0.0011, 0.011, 0.11, 1.1], "900 K": [0.0009, 0.009, 0.09, 0.88]}}, "fermi_level_above_the_conduction_band_bottom_eV": {"300 K": [-0.19, -0.13, -0.07, -0.01], "600 K": [-0.44, -0.32, -0.2, -0.07], "900 K": [-0.69, -0.51, -0.33, -0.15]}, "conductivity_mass_in_electron_masses": {"300 K": [8.0, 8.0, 8.1, 8.4], "600 K": [11, 11, 11, 11], "900 K": [13, 13, 13, 13]}, "seebeck_mass_in_electron_masses": {"300 K": [14, 14, 14, 13], "600 K": [10, 10, 10, 9.9], "900 K": [8.3, 8.3, 8.3, 8.2]}, "highest_power_factor_over_relaxation_time_1e10_W_per_m_K2_s": {"300 K": 19, "600 K": 21, "900 K": 21}, "doping_at_that_power_factor_per_cm3": {"300 K": 1e+21, "600 K": 1e+21, "900 K": 1e+21}, "seebeck_coefficient_at_that_power_factor_microvolt_per_K": {"300 K": -238, "600 K": -287, "900 K": -314}, "gap_of_these_bands_eV": 4.81}, "structure": {"cell": {"a": 5.351, "c": 5.679}, "sites": [["Ba", "1a", 0, 0, 0], ["Ta", "2d", "1/3", "2/3", 0.5], ["O", "6k", 0.3953, 0, 0.303]], "relaxed_in": "r²SCAN", "starting_structure": "a calculated one from the Alexandria database"}, "ground_state": {"method": "r²SCAN", "program": "dft", "energy_above_hull_meV_per_atom": 17, "magnetic_order": "none"}, "notes_on_the_results": {"notes": ["The electrons are so heavy that they may hop rather than move in bands, which the calculation assumes.", "The bands have a gap of 4.81 eV, against a gap of 4.86 eV without spin–orbit coupling.", "Within 0.3 eV of their bottom, the conduction bands have minima at M (3 valleys), at L (one valley, 0.08 eV higher), at a point near k = (0.54, −0.08, 0.14) (6 valleys, 0.10 eV higher), at Γ (one valley, 0.12 eV higher) and further off at other points. Here k is in the reciprocal axes of the conventional cell. Valleys with a barrier of under 15 meV between them count as one.", "The highest power factor is sought among the dopings of 10¹⁷ to 10²¹ per cm³ that give the coefficient the carriers' own sign, and leave the Fermi level within 0.5 eV of the gap. At 300, 600 and 900 K it is still rising at one of those limits.", "The remaining notes are on the crystal's structure and ground state.", "The crystal lies 17 meV per atom above another structure of this formula, one built by analogy with a form of BaNb₂O₆, in space group Pbam."]}, "run_times": {"this_property": ["r²SCAN+SOC single point with band energies, 2 runs (9 atoms, 81 k-points): 10 s (bands at 44 k-points) and 12 s (bands at 54 k-points) on 16 vCPUs (AMD EPYC).", "BoltzTraP2, band interpolation and Boltzmann transport (9 atoms, 13 bands, 58 irreducible k-points): 6 s on 4 vCPUs (AMD EPYC).", "BoltzTraP2, band interpolation and search for valleys (9 atoms, 13 bands, 58 irreducible k-points): 2 s on 4 vCPUs (AMD EPYC).", "Together these used 6.4 vCPU-minutes."]}}